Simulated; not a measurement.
{"series": "XPS lines: A vacancy of O (4-fold in the interior), in a stack of orthorhombic Hf₀.₅Zr₀.₅O₂ between TiN(111) electrodes with 5.6 more O per nm², by its depth", "what_changes": "its depth. The atom with the hole differs too, as each member says", "about": "These values are gathered from the members' own records, and the series may have further members that aren't given here. A pair of members is compared in the methods that have both. The methods disagree on it if two put it in opposite orders, each by more than any stated margin, and it's otherwise too close to tell if one is within that margin. Signs are counted likewise. A percentage is null where the mean size is within the margin. Agreement between methods doesn't show that they're right.", "quantities": [{"quantity": "the change that the defect makes in an atom's N 1s binding energy, in eV", "methods_and_checks": ["XPS binding energies by ΔSCF in VASP 6.6.1, with plane waves to 420 eV and PAW potentials, in the meta-GGA r²SCAN, the meta-GGA LAK and the GGA PBEsol, each self-consistent. A binding energy is the total energy with one core electron taken from one atom, less the ground state's, with the atoms held. The valence electrons relax about the hole. The hole is spherical and has no spin, and the other core electrons are frozen, so there are no multiplets, spin–orbit splittings, satellites or widths. The structures were relaxed beforehand in our DFT code's r²SCAN. The runs have the one k-point (¼, ¼, 0), 0.2 eV of Gaussian smearing and no spin. The electron goes to the Fermi level, so the cell stays neutral. The hole's periodic images are removed by this study's own model of a Gaussian charge between grounded plates, with the oxide's calculated optical permittivity. The metal's electrons screen the hole, partly on its own atom, whose gain is counted in the bands within about 1 eV of the Fermi level. Holes are made only in the metal and within about 5.5 Å of it, since in so small a cell a further one and its images can pull the oxide's conduction band down to the Fermi level. The defect has the lowest form that a search found near its site, from starts that were built by rule or proposed by learned potentials. It's named as it was built, and its bonds show what it became. Only a few of the added and near atoms have a hole. Most near ones were picked for a bond to an added atom or for the largest change of their potential in our DFT code, so they aren't typical. The Fermi level sets its charge. Its own images are removed by that model too, with the static permittivity and a charge that is fitted to the far atoms' levels. Each binding energy is calculated as a difference from the same line in a gas, and put on an absolute scale by the measured N 1s at 405.56 eV in NH₃ (as given in Huang, J. Chem. Theory Comput., 20, 7990, 2024). A shift uses no measured value. Against measurements, this study's HSE06 values (r²SCAN's at metals) were off on average by 0.32 eV (28.4%) in 55 shifts of atoms at interfaces or defects (with the right sign in 50 of the 51 of 0.3 eV or more), 0.33 eV (12.1%) in 16 shifts between layers (with the right sign in 16 of the 16 of 0.3 eV or more) and 0.42 eV (42% of a typical shift of 1 eV) in 38 lines counted from another element's or from a metal's Fermi level. Our marks are 25% with nine right signs in ten for each of the first two groups, and 0.5 eV for the third. By those, the first misses. Without GeO₂'s values, whose miss led us to change Ge's PAW file, the first group was 0.29 eV (26.6%) off, and the first misses. 49 more measured values have no calculated one. A measured peak's assignment to a bonding is itself often inferred, and some were measured on another shell, as Ga's and Ge's 3d. As a test of the frozen core, HSE06's shifts between gas molecules were set against all-electron ΔSCF in PySCF: N 1s was, on average over 5 shifts, 0.07 eV (2%) off. Each value is one atom's, in one small model, and atoms of one bonding differ by a few tenths of an eV in a glass. The core is frozen but for the hole."], "members": [{"member": "a vacancy of O (built at O146), 1.5 Å outside the electrode's outer plane at interface 1: N106, 0.0 Å from the defect's centre, with bonds to three Ti and two Hf", "note": "With the defect, N106 lies 3.0 Å from its own site in the clean stack; N106 has moved onto the site of O146; 4 bonds beyond the defect's own atoms have formed or broken, so the changes include a rearrangement of the stack.", "r²SCAN": -0.37, "LAK": -0.36, "PBEsol": -0.4}, {"member": "a vacancy of O (built at O351), 1.3 Å outside the electrode's outer plane at interface 2: N33, 3.0 Å from the defect's centre, with bonds to six Ti", "r²SCAN": -0.09, "LAK": -0.09, "PBEsol": -0.09}], "agreement": {"margin": 0.1, "all methods": {"on_each_member's_sign": {"agree": 1, "disagree": 0, "too_close_to_tell": 1}, "on_each_pair's_order": {"agree": 1, "disagree": 0}}, "LAK against r²SCAN": {"on_each_member's_sign": {"agree": 1, "disagree": 0, "too_close_to_tell": 1}, "on_each_pair's_order": {"agree": 1, "disagree": 0}, "mean_difference": 0.005, "mean_absolute_difference_as_percent_of_the_mean_size": 2.2, "mean_absolute_difference_in_changes_between_members_as_percent_of_their_mean_size": 3.6}, "PBEsol against r²SCAN": {"on_each_member's_sign": {"agree": 1, "disagree": 0, "too_close_to_tell": 1}, "on_each_pair's_order": {"agree": 1, "disagree": 0}, "mean_difference": -0.015, "mean_absolute_difference_as_percent_of_the_mean_size": 6.5, "mean_absolute_difference_in_changes_between_members_as_percent_of_their_mean_size": 10.7}}}, {"quantity": "the change that the defect makes in an atom's Ti 2p binding energy, in eV", "methods_and_checks": ["XPS binding energies by ΔSCF in VASP 6.6.1, with plane waves to 420 eV and PAW potentials, in the meta-GGA r²SCAN, the meta-GGA LAK and the GGA PBEsol, each self-consistent. A binding energy is the total energy with one core electron taken from one atom, less the ground state's, with the atoms held. The valence electrons relax about the hole. The hole is spherical and has no spin, and the other core electrons are frozen, so there are no multiplets, spin–orbit splittings, satellites or widths. The structures were relaxed beforehand in our DFT code's r²SCAN. The runs have the one k-point (¼, ¼, 0), 0.2 eV of Gaussian smearing and no spin. The electron goes to the Fermi level, so the cell stays neutral. The hole's periodic images are removed by this study's own model of a Gaussian charge between grounded plates, with the oxide's calculated optical permittivity. The metal's electrons screen the hole, partly on its own atom, whose gain is counted in the bands within about 1 eV of the Fermi level. Holes are made only in the metal and within about 5.5 Å of it, since in so small a cell a further one and its images can pull the oxide's conduction band down to the Fermi level. The defect has the lowest form that a search found near its site, from starts that were built by rule or proposed by learned potentials. It's named as it was built, and its bonds show what it became. Only a few of the added and near atoms have a hole. Most near ones were picked for a bond to an added atom or for the largest change of their potential in our DFT code, so they aren't typical. The Fermi level sets its charge. Its own images are removed by that model too, with the static permittivity and a charge that is fitted to the far atoms' levels. Each binding energy is calculated as a difference from the same line in a gas, and put on an absolute scale by the measured Ti 2p₃/₂ at 465.4 eV in TiCl₄ (as given in Kahk, Faraday Discuss., 236, 364, 2022). A shift uses no measured value. Against measurements, this study's HSE06 values (r²SCAN's at metals) were off on average by 0.32 eV (28.4%) in 55 shifts of atoms at interfaces or defects (with the right sign in 50 of the 51 of 0.3 eV or more), 0.33 eV (12.1%) in 16 shifts between layers (with the right sign in 16 of the 16 of 0.3 eV or more) and 0.42 eV (42% of a typical shift of 1 eV) in 38 lines counted from another element's or from a metal's Fermi level. Our marks are 25% with nine right signs in ten for each of the first two groups, and 0.5 eV for the third. By those, the first misses. Without GeO₂'s values, whose miss led us to change Ge's PAW file, the first group was 0.29 eV (26.6%) off, and the first misses. 49 more measured values have no calculated one. A measured peak's assignment to a bonding is itself often inferred, and some were measured on another shell, as Ga's and Ge's 3d. As a test of the frozen core, HSE06's shifts between gas molecules were set against all-electron ΔSCF in PySCF: Ti 2p was, in one shift, 0.29 eV (7%) too large. Each value is one atom's, in one small model, and atoms of one bonding differ by a few tenths of an eV in a glass. The core is frozen but for the hole."], "members": [{"member": "a vacancy of O (built at O146), 1.5 Å outside the electrode's outer plane at interface 1: Ti127, 2.1 Å from the defect's centre, with bonds to three N and two O", "note": "With the defect, N106 lies 3.0 Å from its own site in the clean stack; N106 has moved onto the site of O146; 4 bonds beyond the defect's own atoms have formed or broken, so the changes include a rearrangement of the stack.", "r²SCAN": -0.28, "LAK": -0.25, "PBEsol": -0.31}, {"member": "a vacancy of O (built at O351), 1.3 Å outside the electrode's outer plane at interface 2: Ti12, 2.1 Å from the defect's centre, with bonds to three N and two O", "r²SCAN": -0.24, "LAK": -0.21, "PBEsol": -0.26}], "agreement": {"margin": 0.1, "all methods": {"on_each_member's_sign": {"agree": 2, "disagree": 0}, "on_each_pair's_order": {"agree": 0, "disagree": 0, "too_close_to_tell": 1}}, "LAK against r²SCAN": {"on_each_member's_sign": {"agree": 2, "disagree": 0}, "on_each_pair's_order": {"agree": 0, "disagree": 0, "too_close_to_tell": 1}, "mean_difference": 0.03, "mean_absolute_difference_as_percent_of_the_mean_size": 11.5, "mean_absolute_difference_in_changes_between_members_as_percent_of_their_mean_size": null}, "PBEsol against r²SCAN": {"on_each_member's_sign": {"agree": 2, "disagree": 0}, "on_each_pair's_order": {"agree": 0, "disagree": 0, "too_close_to_tell": 1}, "mean_difference": -0.025, "mean_absolute_difference_as_percent_of_the_mean_size": 9.6, "mean_absolute_difference_in_changes_between_members_as_percent_of_their_mean_size": null}}}, {"quantity": "the change that the defect makes in an atom's O 1s binding energy, in eV", "methods_and_checks": ["XPS binding energies by ΔSCF in VASP 6.6.1, with plane waves to 420 eV and PAW potentials, in the meta-GGA r²SCAN, the meta-GGA LAK and the GGA PBEsol, each self-consistent. A binding energy is the total energy with one core electron taken from one atom, less the ground state's, with the atoms held. The valence electrons relax about the hole. The hole is spherical and has no spin, and the other core electrons are frozen, so there are no multiplets, spin–orbit splittings, satellites or widths. The structures were relaxed beforehand in our DFT code's r²SCAN. The runs have the one k-point (¼, ¼, 0), 0.2 eV of Gaussian smearing and no spin. The electron goes to the Fermi level, so the cell stays neutral. The hole's periodic images are removed by this study's own model of a Gaussian charge between grounded plates, with the oxide's calculated optical permittivity. The metal's electrons screen the hole, partly on its own atom, whose gain is counted in the bands within about 1 eV of the Fermi level. Holes are made only in the metal and within about 5.5 Å of it, since in so small a cell a further one and its images can pull the oxide's conduction band down to the Fermi level. The defect has the lowest form that a search found near its site, from starts that were built by rule or proposed by learned potentials. It's named as it was built, and its bonds show what it became. Only a few of the added and near atoms have a hole. Most near ones were picked for a bond to an added atom or for the largest change of their potential in our DFT code, so they aren't typical. The Fermi level sets its charge. Its own images are removed by that model too, with the static permittivity and a charge that is fitted to the far atoms' levels. Each binding energy is calculated as a difference from the same line in a gas, and put on an absolute scale by the measured O 1s at 539.9 eV in H₂O (as given in Huang, J. Chem. Theory Comput., 20, 7990, 2024). A shift uses no measured value. Against measurements, this study's HSE06 values (r²SCAN's at metals) were off on average by 0.32 eV (28.4%) in 55 shifts of atoms at interfaces or defects (with the right sign in 50 of the 51 of 0.3 eV or more), 0.33 eV (12.1%) in 16 shifts between layers (with the right sign in 16 of the 16 of 0.3 eV or more) and 0.42 eV (42% of a typical shift of 1 eV) in 38 lines counted from another element's or from a metal's Fermi level. Our marks are 25% with nine right signs in ten for each of the first two groups, and 0.5 eV for the third. By those, the first misses. Without GeO₂'s values, whose miss led us to change Ge's PAW file, the first group was 0.29 eV (26.6%) off, and the first misses. 49 more measured values have no calculated one. A measured peak's assignment to a bonding is itself often inferred, and some were measured on another shell, as Ga's and Ge's 3d. Of the shifts in the first two groups, O's 12 were 0.50 eV (32.1%) off. As a test of the frozen core, HSE06's shifts between gas molecules were set against all-electron ΔSCF in PySCF: O 1s was, on average over 15 shifts, 0.02 eV (1%) off. Each value is one atom's, in one small model, and atoms of one bonding differ by a few tenths of an eV in a glass. The core is frozen but for the hole."], "members": [{"member": "a vacancy of O (built at O311), 4.0 Å into the orthorhombic Hf₀.₅Zr₀.₅O₂ from the electrode's outer plane at interface 2: O309, 2.5 Å from the defect's centre, with bonds to two Hf and two Zr", "r²SCAN": -0.05, "LAK": -0.06, "PBEsol": -0.05}, {"member": "a vacancy of O (built at O351), 1.3 Å outside the electrode's outer plane at interface 2: O325, 2.9 Å from the defect's centre, with bonds to two Zr and one Hf", "r²SCAN": -0.12, "LAK": -0.14, "PBEsol": -0.09}], "agreement": {"margin": 0.1, "all methods": {"on_each_member's_sign": {"agree": 0, "disagree": 0, "too_close_to_tell": 2}, "on_each_pair's_order": {"agree": 0, "disagree": 0, "too_close_to_tell": 1}}, "LAK against r²SCAN": {"on_each_member's_sign": {"agree": 1, "disagree": 0, "too_close_to_tell": 1}, "on_each_pair's_order": {"agree": 0, "disagree": 0, "too_close_to_tell": 1}, "mean_difference": -0.015, "mean_absolute_difference_as_percent_of_the_mean_size": null, "mean_absolute_difference_in_changes_between_members_as_percent_of_their_mean_size": null}, "PBEsol against r²SCAN": {"on_each_member's_sign": {"agree": 0, "disagree": 0, "too_close_to_tell": 2}, "on_each_pair's_order": {"agree": 0, "disagree": 0, "too_close_to_tell": 1}, "mean_difference": 0.015, "mean_absolute_difference_as_percent_of_the_mean_size": null, "mean_absolute_difference_in_changes_between_members_as_percent_of_their_mean_size": null}}}, {"quantity": "the change that the defect makes in an atom's Zr 3d binding energy, in eV", "methods_and_checks": ["XPS binding energies by ΔSCF in VASP 6.6.1, with plane waves to 420 eV and PAW potentials, in the meta-GGA r²SCAN, the meta-GGA LAK and the GGA PBEsol, each self-consistent. A binding energy is the total energy with one core electron taken from one atom, less the ground state's, with the atoms held. The valence electrons relax about the hole. The hole is spherical and has no spin, and the other core electrons are frozen, so there are no multiplets, spin–orbit splittings, satellites or widths. The structures were relaxed beforehand in our DFT code's r²SCAN. The runs have the one k-point (¼, ¼, 0), 0.2 eV of Gaussian smearing and no spin. The electron goes to the Fermi level, so the cell stays neutral. The hole's periodic images are removed by this study's own model of a Gaussian charge between grounded plates, with the oxide's calculated optical permittivity. The metal's electrons screen the hole, partly on its own atom, whose gain is counted in the bands within about 1 eV of the Fermi level. Holes are made only in the metal and within about 5.5 Å of it, since in so small a cell a further one and its images can pull the oxide's conduction band down to the Fermi level. The defect has the lowest form that a search found near its site, from starts that were built by rule or proposed by learned potentials. It's named as it was built, and its bonds show what it became. Only a few of the added and near atoms have a hole. Most near ones were picked for a bond to an added atom or for the largest change of their potential in our DFT code, so they aren't typical. The Fermi level sets its charge. Its own images are removed by that model too, with the static permittivity and a charge that is fitted to the far atoms' levels. Each binding energy is calculated as a difference from the same line in a gas. A shift uses no measured value. Against measurements, this study's HSE06 values (r²SCAN's at metals) were off on average by 0.32 eV (28.4%) in 55 shifts of atoms at interfaces or defects (with the right sign in 50 of the 51 of 0.3 eV or more), 0.33 eV (12.1%) in 16 shifts between layers (with the right sign in 16 of the 16 of 0.3 eV or more) and 0.42 eV (42% of a typical shift of 1 eV) in 38 lines counted from another element's or from a metal's Fermi level. Our marks are 25% with nine right signs in ten for each of the first two groups, and 0.5 eV for the third. By those, the first misses. Without GeO₂'s values, whose miss led us to change Ge's PAW file, the first group was 0.29 eV (26.6%) off, and the first misses. 49 more measured values have no calculated one. A measured peak's assignment to a bonding is itself often inferred, and some were measured on another shell, as Ga's and Ge's 3d. As a test of the frozen core, HSE06's shifts between gas molecules were set against all-electron ΔSCF in PySCF: Zr 3d was, in one shift, 0.09 eV (4%) too large. Each value is one atom's, in one small model, and atoms of one bonding differ by a few tenths of an eV in a glass. The core is frozen but for the hole."], "members": [{"member": "a vacancy of O (built at O311), 4.0 Å into the orthorhombic Hf₀.₅Zr₀.₅O₂ from the electrode's outer plane at interface 2: Zr341, 2.1 Å from the defect's centre, with bonds to five O", "note": "In r²SCAN, LAK and PBEsol the hole on Zr341 with the defect takes much of an electron from the metal, so its line is a well-screened state's, up to about 1 eV under the poorly screened one. In r²SCAN, LAK and PBEsol the hole on Zr341 in the clean stack takes much of an electron from the metal, so its line is a well-screened state's, up to about 1 eV under the poorly screened one.", "r²SCAN": -0.59, "LAK": -0.57, "PBEsol": -0.54}, {"member": "a vacancy of O (built at O351), 1.3 Å outside the electrode's outer plane at interface 2: Zr339, 2.2 Å from the defect's centre, with bonds to six O", "note": "In PBEsol the hole on Zr339 with the defect takes much of an electron from the metal, so its line is a well-screened state's, up to about 1 eV under the poorly screened one. In LAK and PBEsol the hole on Zr339 in the clean stack takes much of an electron from the metal, so its line is a well-screened state's, up to about 1 eV under the poorly screened one.", "PBEsol": -0.41}]}]}